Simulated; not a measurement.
{"formula": "Cu2ZnSnSe3S", "space_group": "P1", "property": "surface energy and band edges", "of": {"face": "(1 -1 0)", "terminations": ["CuSnSeS, with CuSe at 1.88 Å beneath it as cut", "ZnSe, with CuSe at 0.21 Å beneath it as cut"]}, "method": {"name": "r²SCAN on a slab, with HSE06 for the band edges that are marked so", "program": "dft", "known_error": "In our tests on ten faces, ionisation energies were on average 0.4 eV off in HSE06 and 0.8 in r²SCAN, and up to 1.1 and 1.7 too low (MgO), and seven faces' affinities 0.3 and 0.4 eV off on average, and up to 0.9 and 1.2; the surface energy is untested."}, "notes": ["The band edges given are the crystal's own.", "The surface stress is rough: in our test on one face of a metal, it went from 0.8 to 1.9 N/m with the mesh and the thickness.", "The cut breaks 4.5 Cu–Se (2.43 Å), 2.2 Sn–Se (2.57 Å) and 2.2 Zn–S (2.35 Å) bonds per nm², for the two new faces together.", "The slab's two sides differ, so its energy and stress are their means, and any pair of numbers is in the order of the terminations.", "The slab is bare and stoichiometric. A learned potential (PET-OMat) chose its cut and starting positions, from which r²SCAN relaxed it, with its middle held. A reconstruction may have been missed.", "The values leave out spin–orbit coupling.", "The remaining notes are on the crystal's structure and ground state.", "r²SCAN puts Cu's and Ag's filled d levels too high, so such a compound's gap is typically 0.6 to 1.1 eV too narrow, and can close."], "caution": "Some of these results are doubtful; see the notes after them.", "values": {"mean_surface_energy_J_per_m2": 0.49, "ionisation_energy_eV": [5.27, 5.5], "electron_affinity_eV": [5.08, 5.31], "ionisation_energy_hse06_eV": [5.46, 6.14], "electron_affinity_hse06_eV": [4.55, 5.23], "work_function_eV": [5.29, 5.52], "mean_tensile_surface_stress_averaged_over_directions_N_per_m": 0.5, "outer_atoms_move_out_from_slab_middle_A": [{"Se": 0.08, "Sn": 0.14, "Cu": -0.51, "S": -0.01}, {"Zn": -0.56, "Se": -0.02}]}, "structure": {"cell": {"a": 5.625, "b": 5.627, "c": 6.872, "alpha": 114.05, "beta": 113.9, "gamma": 90.16}, "sites": [["Cu", "1a", 0, 0, 0], ["Cu", "1a", 0.2953, 0.7635, 0.5282], ["Zn", "1a", 0.5277, 0.4827, 0.0084], ["Sn", "1a", 0.7702, 0.2402, 0.5157], ["Se", "1a", 0.1623, 0.6411, 0.7755], ["Se", "1a", 0.3739, 0.373, 0.2542], ["Se", "1a", 0.9134, 0.8537, 0.2547], ["S", "1a", 0.6448, 0.1129, 0.7714]], "relaxed_in": "r²SCAN", "starting_structure": "a calculated one from the Materials Project", "slab": {"atoms": 40, "thickness_A": 19.9, "surface_cell": {"a": 6.87, "b": 6.89, "gamma": 109.5}}}, "ground_state": {"method": "r²SCAN", "program": "dft", "energy_above_hull_meV_per_atom": 16, "magnetic_order": "none"}, "notes_on_the_results": {"notes": ["The slab has no gap, because its faces have states of their own or charge passes between them. Moments or a larger reconstruction could open a gap and lower the energy.", "HSE06 was run on a mesh that is coarse for a slab with no gap, so its band edges are less sure.", "Another cut of this face gives 0.5 J/m², as the mean of its two sides."]}, "run_times": {"this_property": ["The learned potential PET-OMat, first guess at the structure, which DFT may not use (8 atoms): 15 s on 4 vCPUs (AMD EPYC).", "The learned potential PET-OMat, screening and relaxations of candidate slabs, 6 runs (at most 128 atoms): from 37 s (1 face) to 2.5 min (14 faces) on 16 vCPUs, summing to 7.2 min.", "r²SCAN single point, 34 runs: from 22 s (16 atoms, 105 k-points) to 5.3 min (64 atoms, 48 k-points, cell with vacuum) on 16 vCPUs (AMD EPYC), summing to 68 min.", "r²SCAN single point, 8 runs: from 22 s (8 atoms, 150 k-points) to 59 s (24 atoms, 9 k-points, cell with vacuum) on 4 vCPUs (AMD EPYC), summing to 4.7 min.", "r²SCAN relaxation in a fixed cell, 6 runs (cell with vacuum): from 45 s (24 atoms, 16 k-points, 5 steps) to 3.4 min (40 atoms, 36 k-points, 5 steps) on 16 vCPUs (AMD EPYC), summing to 10 min.", "HSE06 single point with band energies, 2 runs (8 atoms, 100 k-points): 54 s (bands at 7 k-points) and 57 s (bands at 2 k-points) on 16 vCPUs (AMD EPYC).", "HSE06 single point, 3 runs: from 3.0 min (8 atoms, 100 k-points) to 11 min (24 atoms, 9 k-points, cell with vacuum) on 16 vCPUs (AMD EPYC), summing to 25 min.", "r²SCAN single point with band energies, 2 runs (8 atoms, bands at 1 k-point): 20 s (100 k-points) and 22 s (5×5×5 k-mesh) on 4 vCPUs (AMD EPYC).", "Together these used 30 vCPU-hours.", "These runs were for 11 cuts of its faces together."]}}